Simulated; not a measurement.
{"formula": "Mg3Ga4Al2", "space_group": "C2/m", "property": "electric field gradients and quadrupole couplings", "method": {"name": "r²SCAN", "program": "dft", "known_error": "In our tests on 74 crystals, 83 quadrupole couplings of various elements lay typically 10% from the measured ones, and within 25% four times in five, though small ones can be far off."}, "notes": ["The gradients are for atoms at rest. Vzz is the tensor's principal value of largest size. A coupling is the size of eQVzz/h, for the isotope's tabulated quadrupole moment Q (Stone, IAEA, INDC(NDS)-0833, 2021). A site's number counts its element's sites in the structure's order."], "caution": "Some of these results are doubtful; see the notes after them.", "values": {"sites": {"Mg1": {"Vzz_1e21_V_per_m2": -0.66, "asymmetry": 0.23, "isotope": "25Mg", "quadrupole_coupling_size_MHz": 3.17, "highest_NQR_line_MHz": 0.941}, "Mg2": {"Vzz_1e21_V_per_m2": 0.72, "asymmetry": 0.99, "isotope": "25Mg", "quadrupole_coupling_size_MHz": 3.47, "highest_NQR_line_MHz": 0.918}, "Ga1": {"Vzz_1e21_V_per_m2": 2.68, "asymmetry": 0.2, "isotope": "69Ga", "quadrupole_coupling_size_MHz": 11.1, "highest_NQR_line_MHz": 5.58}, "Ga2": {"Vzz_1e21_V_per_m2": 7.61, "asymmetry": 0.2, "isotope": "69Ga", "quadrupole_coupling_size_MHz": 31.5, "highest_NQR_line_MHz": 15.8}, "Al": {"Vzz_1e21_V_per_m2": -1.32, "asymmetry": 0.36, "Vzz_axis": "at 17° to its shortest bond (to Ga)", "isotope": "27Al", "quadrupole_coupling_size_MHz": 4.68, "highest_NQR_line_MHz": 1.37}}}, "structure": {"cell": {"a": 11.372, "b": 4.126, "c": 7.774, "beta": 107.1}, "sites": [["Mg", "2a", 0, 0, 0], ["Mg", "4i", 0.3981, 0, 0.2939], ["Ga", "4i", 0.0712, 0, 0.402], ["Ga", "4i", 0.2805, 0, 0.9355], ["Al", "4i", 0.303, 0, 0.6264]], "relaxed_in": "r²SCAN", "starting_structure": "a calculated one from the Alexandria database"}, "ground_state": {"method": "r²SCAN", "program": "dft", "energy_above_hull_meV_per_atom": 56, "magnetic_order": "none"}, "notes_on_the_results": {"notes": ["By Löwdin's projections, Al's p orbital along the axis of Vzz holds 0.84 electrons, and the two across it 0.71 each on average. These counts move charge from anions to cations, so they compare only between sites with like neighbours, and to about 0.03 electron. In our tests an imbalance of under 0.2 electron followed the gradient poorly.", "At Mg1, Mg2, Ga1 and Ga2, a coarser mesh of k-points may change the gradient by up to a quarter, or by 0.04 × 10²¹ V/m² where it is small.", "Where the asymmetry is near 1, Vzz's sign and axis say little."]}, "run_times": {"this_property": ["r²SCAN single point with electric field gradients, 2 runs (9 atoms): 16 s (1,152 k-points) and 26 s (2,400 k-points) on 16 vCPUs (AMD EPYC).", "r²SCAN single point (9 atoms, 576 k-points): 14 s on 16 vCPUs (AMD EPYC).", "Together these used 15 vCPU-minutes."]}}